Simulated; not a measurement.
{"fragment": "Mo(CO)2", "formula": "MoC2O2", "covered_by": "CO*, 10 in the cell, or 8.9 a nm²", "face": "Mo(110)", "about": "Part of a network of reactions for the thermal atomic layer deposition of Mo on itself. The slab was cut from the crystal at rev-vdW-DF2's lattice (a = 3.149 Å), and is 6.7 Å thick, with its lowest 50% of atoms held. In rev-vdW-DF2's tests of this slab with Cl, CO and an adatom, a finer k-mesh than the energies' moved an energy of adsorption by up to 0.03 eV (1.5%), a wider cell (where the site was the same) by 0.02 eV (0.8%), and more held layers by 0.02 eV (0.9%), where the percentages are of those energies' mean size. ", "method": "Plane-wave PAW DFT in our DFT code. rev-vdW-DF2 made the structures and vibrations, from starts that learned potentials proposed, and r²SCAN+rVV10, optB88-vdW and RPBE are single points on those structures. optB88-vdW is close kin to rev-vdW-DF2, so their agreement shows little. RPBE has no dispersion, so it binds large fragments too weakly, to the slab and to each other. A star marks what is adsorbed. Energies are electronic, with no zero-point energy unless they say so. PET-MAD ran with D3 dispersion. The slab is Mo64, with its lowest 32 atoms held, in a cell of 1.12 nm² by 22.5 Å, with a dipole correction. Its k-mesh is 2×2 shifted for structures and 3×3 for energies, which are extrapolated from a Gaussian smearing of 0.2 eV. Each energy had a search for lower electronic states. rev-vdW-DF2's also tested for a magnet, and the other methods have spin only where it found one. In a bond or a structure the slab's atoms are marked (s) and the layer's (l), and z is from the slab's highest atom under the layer alone. Atoms count as bonded within 1.22 times the sum of their covalent radii plus 0.1 Å, and hollows of different stacking aren't told apart. Wavenumbers are with the slab held still, so by the reduced mass the stretch of a bond to one of its atoms is too low, by up to about half where that atom is much the lighter. The layer is held still too, so the stretch of a heavy atom's bond to one of its light atoms can be several times too low. The layer's copies are spectators, and whatever the equation names is added to them. Every structure has that same count, which stay whole on the slab but are arranged anew, and its energy is taken against the layer alone, as its own search arranged it, which needn't be the lowest way. What is added can squeeze the spectators into the rest of a small cell, which can cost more than on a wide face at this coverage. Only a metal atom that is added, bare or in a complex, may bond to spectators, and not if one of its ligands is their like. Any other bond to one counts as another species, and so as another step. Whether such a layer would form, or last at a process's temperature, isn't tested here.", "the_layer_alone_in_rev-vdW-DF2": {"copies_by_their_bonds": {"C to 3 Mo": 6, "C to 1 Mo": 3, "C to 2 Mo": 1}}, "known_errors": ["Against 9 binding energies of H, O and small molecules on Ru, Rh and Ir, derived from measurements, the mean absolute error was 0.33 eV (29% of the mean size) in rev-vdW-DF2, 0.49 (43%) in r²SCAN+rVV10, 0.33 (29%) in optB88-vdW and 0.29 (25%) in RPBE. In rev-vdW-DF2, all of them were too strong. RPBE's error is mostly that of NH₃ and two alkanes, which it binds too weakly or not at all. In rev-vdW-DF2, 7 differences between them of over 0.2 eV (0.61 on average) were 25% off, and 100% had the right sign. So rev-vdW-DF2 missed our pass mark (0.2 eV and 25%, with differences under 50% off and 85% right in sign). Trends between faces are barely tested. No measured case had a halogen, a precursor or a large ligand, or was on Mo or a compound.", "In all 26 whole reactions that were checked against tabulated enthalpies (of metal halides, carbonyls and RuO₄), all four methods put the way from the gaseous precursor to the film too far uphill, by a mean 1.6 to 1.9 eV a molecule (47% to 57% of the mean size). Their spread doesn't show this error, and how it's shared among the steps is unknown.", "That check is of clean faces. Among spectators only two values were checked, water's binding among O on Ru and CO's barrier to burning among O on Rh (with 0.44 of a layer, against the measured 0.5), and the mean absolute error was 0.18 eV (20% of the mean size) in rev-vdW-DF2, 0.33 (37%) in r²SCAN+rVV10, 0.18 (21%) in optB88-vdW and 0.27 (30%) in RPBE. These are too few for a pass.", "A lower arrangement may exist. A fragment that is no step's reactant has seldom had such a start.", "Of 161 random states and tops on covered faces, a search twice as long from another seed found one lower by over 0.1 eV for 29 (18%), by 1.12 eV at most, and only a higher one for 25. It found one for 1 of the 2 that had none.", "In 14 random cases with no spin in the narrower cells, VASP's r²SCAN+rVV10 gave the saddles' heights over their two ends within 0.008 eV of this program's on average (1.0% of their mean size), and 0.04 eV at worst."], "search": "The learned potential PET-MAD relaxed 56 starts, and then 48 changes to the lowest. Some were set aside, as it bonded to a spectator (47 starts). Another learned potential relaxed the lowest again. DFT relaxed 5 of the proposed structures.", "reaction": "Mo(solid) + 2 CH4(g) + 2 H2O(g) → Mo(CO)2* + 6 H2(g)", "its_energy_eV": {"covered": {"rev-vdW-DF2": 3.12, "r²SCAN+rVV10": 3.37, "optB88-vdW": 2.94, "RPBE": 4.86, "range": "1.92 eV, 54% of their mean size (0.43 eV without RPBE)", "signs": "agree"}, "clean": {"rev-vdW-DF2": 1.98, "r²SCAN+rVV10": 2.27, "optB88-vdW": 1.87, "RPBE": 3.02}}, "rise_from_the_clean_face_eV": {"rev-vdW-DF2": 1.14, "r²SCAN+rVV10": 1.09, "optB88-vdW": 1.07, "RPBE": 1.84, "range": "0.77 eV, 60% of their mean size (0.07 eV without RPBE)", "signs": "agree"}, "in_rev-vdW-DF2": {"bonded": "Mo to 4 Mo; C to 3 Mo (×2); O to 1 Mo", "bonded_on_the_clean_face": "Mo to 4 Mo; C to 3 Mo (×2); O to 1 Mo (×2)", "bonds_to_the_slab_Å": {"Mo1–Mo(s)": [2.53, 2.54, 2.87, 3.02], "C2–Mo(s)": [2.27, 2.47, 2.47], "O3–Mo(s)": [2.15], "C4–Mo(s)": [2.09, 2.19, 2.5]}, "own_bonds_Å": {"Mo1–C2": 2.01, "C2–O3": 1.26, "Mo1–C4": 2.45, "Mo1–O5": 2.09, "C4–O5": 1.28}, "bader_charge_e": -1.23, "bader_charges_e": {"Mo1": 0.76, "C2": 0.11, "O3": -1.08, "C4": 0.03, "O5": -1.06}, "work_function_eV": {"the_layer_alone": 6.42, "with_it": 6.33}, "wavenumbers_cm-1": "119 130 195 221 231 292 303 334 372 410 426 460 486 1285 1359", "to_the_nearest_spectators_Å": ["C2–C(l) 2.62", "O3–C(l) 2.81", "O3–C(l) 3.00"], "structure_Å": "Mo1 0.00 0.00 1.80; C2 -0.30 1.99 1.67; O3 -0.36 3.18 2.08; C4 0.58 -2.33 1.31; O5 0.53 -1.90 2.51; Mo(s) -1.09 -1.18 -0.15; Mo(s) -1.99 1.35 -0.02; Mo(s) 1.70 -1.18 -0.18; Mo(s) 0.80 1.33 -0.21; Mo(s) -0.18 3.85 0.05; Mo(s) -0.12 -3.71 -0.10; C(l) -2.91 1.78 1.76; C(l) 2.43 3.26 1.79; C(l) -0.50 6.17 1.89"}, "doubts": ["Some of these results are doubtful; see the notes after them."], "notes_on_the_results": {"doubts": ["In rev-vdW-DF2 4 of 5 starts of Mo(CO)2* didn't stay as they were. The lowest of those bonded to a spectator, or changed or pushed off one, 0.09 eV below the given state, which may be short-lived."]}, "run_times": ["a search for a fragment's layers with the learned potential PET-MAD (104 atoms): 2,762 s on 16 vCPUs (AMD EPYC).", "anneals by molecular dynamics, and relaxations with a learned potential, and not DFT (84 atoms): 120 s on one shared H100.", "relaxations with a learned potential, and not DFT, 2 runs (84 to 89 atoms): 2 to 4 s each on one shared H100.", "rev-vdW-DF2 relaxation of a slab in our DFT code, 10 runs (84 to 89 atoms): 141 to 401 s each on 16 vCPUs (AMD EPYC, Intel Xeon).", "rev-vdW-DF2 single point on a slab in our DFT code, with a search for lower electronic states, 3 runs (84 to 89 atoms): 24 to 363 s each on 16 vCPUs (AMD EPYC).", "a search for a fragment's poses with the learned potential PET-MAD (69 atoms): 165 s on 16 vCPUs (AMD EPYC).", "a search for a fragment's poses among spectators with the learned potential PET-MAD (89 atoms): 578 s on 16 vCPUs (AMD EPYC).", "r²SCAN+rVV10 single point on a slab in our DFT code, with a search for lower electronic states, 2 runs (84 to 89 atoms): 115 to 234 s each on 16 vCPUs (AMD EPYC).", "optB88-vdW single point on a slab in our DFT code, with a search for lower electronic states, 2 runs (84 to 89 atoms): 56 to 57 s each on 16 vCPUs (AMD EPYC).", "RPBE single point on a slab in our DFT code, with a search for lower electronic states, 2 runs (84 to 89 atoms): 35 to 62 s each on 16 vCPUs (AMD EPYC).", "rev-vdW-DF2 force constants of an adsorbate by finite differences in our DFT code (89 atoms): 420 s on 16 vCPUs (AMD EPYC)."]}